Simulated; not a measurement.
{"formula": "KNa2OsO5", "space_group": "Immm", "property": "band gap", "method": {"name": "HSE06, without phonons or spin–orbit coupling", "program": "dft", "known_error": "In our tests HSE06 left no gap in two magnets that are measured to have one of about 1 eV or more."}, "notes": ["The calculation keeps the crystal's symmetry, so it could miss a gap that needs orbitals or charges to order, or atoms to pair.", "Spin–orbit coupling, which is left out, can open a gap in a partly filled 4d or 5d shell.", "An atomic sphere holds only a third to three quarters of a 4d or 5d ion's spin.", "The remaining notes are on the crystal's structure and ground state.", "Without a U, r²SCAN can turn an insulating oxide or halide with moments into a metal.", "The magnetic orders were compared without spin–orbit coupling, which is strong on Os, and can change which is lowest.", "r²SCAN can give a metal moments that are too large, or that the real one lacks, and can choose the wrong order."], "caution": "The crystal's structure or ground state is in some doubt; see the notes after the results.", "values": {"band_gap_eV": 0.0, "sizes_of_the_largest_moments_within_atomic_spheres_μB": {"Os": 0.32, "O": 0.13}}, "structure": {"cell": {"a": 3.806, "b": 5.866, "c": 10.868}, "sites": [["K", "2a", 0, 0, 0], ["Na", "4j", 0.5, 0, 0.2733], ["Os", "2c", 0.5, 0.5, 0], ["O", "2d", 0.5, 0, 0.5], ["O", "8l", 0, 0.222, 0.3779]], "relaxed_in": "r²SCAN", "starting_structure": "a calculated one from the Alexandria database"}, "ground_state": {"method": "r²SCAN", "program": "dft", "energy_above_hull_meV_per_atom": 45, "band_gap_eV": 0.0, "band_gap_with_spin_orbit_eV": 0.0, "magnetic_order": "antiferromagnetic", "kind_of_order_is_decided_in_this_method": false}, "notes_on_the_results": {"notes": ["The remaining notes are on the crystal's structure and ground state.", "The magnetic order is undecided, since the lowest states are too close to rank with confidence."]}, "run_times": {"this_property": ["HSE06 single point with band energies, 2 runs (18 atoms, 64 k-points, bands at 5 k-points, spin-polarised): 74 to 87 s each on 16 vCPUs (Intel Xeon).", "PBEsol+U single point, 5 runs (18 atoms, 18 k-points, spin-polarised): 9 to 11 s each on 4 vCPUs (Intel Xeon), summing to 53 s.", "PBEsol+U search for the lowest filling of the orbitals (18 atoms, 18 k-points, spin-polarised, light settings): 13 s on 4 vCPUs (Intel Xeon).", "Together these used 47 vCPU-minutes."]}}